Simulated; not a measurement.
{"formula": "Sc2SnSe4", "space_group": "Fd-3m", "property": "spin–orbit splittings at the band edges", "method": {"name": "r²SCAN with spin–orbit coupling", "program": "dft", "known_error": "In our tests on 11 semiconductors with no atom heavier than tellurium, r²SCAN's split-off energies were typically 5% under the measured ones (in Carrier and Wei, arXiv:cond-mat/0403409), while its gaps are usually too narrow, and its spin splittings have had only one test against measurement (Sakano et al., arXiv:1205.3005)."}, "notes": ["The bands, and so the gap, were made self-consistent with spin–orbit coupling, with no atom moved.", "The crystal has an inversion, which with time reversal keeps every level twofold, so no band's spins are split."], "caution": "The crystal's structure or ground state is in some doubt; see the notes after the results.", "values": {"r²SCAN_gap_without_the_coupling_eV": 0.7, "r²SCAN_gap_with_the_coupling_eV": 0.67, "valence_top_at": "W", "conduction_bottom_at": "Γ", "valence_spin_splitting_meV": 0, "valence_spin_splitting_coefficient_α_eV_Å": 0, "conduction_spin_splitting_meV": 0, "conduction_spin_splitting_coefficient_α_eV_Å": 0}, "structure": {"origin_choice": 2, "cell": {"a": 11.507}, "sites": [["Sc", "16c", 0, 0, 0], ["Sn", "8b", 0.375, 0.375, 0.375], ["Se", "32e", 0.2356, 0.2356, 0.2356]], "relaxed_in": "r²SCAN+rVV10", "starting_structure": "a calculated one from the Open Quantum Materials Database"}, "ground_state": {"method": "r²SCAN+rVV10", "program": "dft", "energy_above_hull_meV_per_atom": 103, "magnetic_order": "none"}, "notes_on_the_results": {"notes": ["Without the coupling, neither edge is a threefold level that lies clear of the other bands, so no split-off energy is given.", "The remaining notes are on the crystal's structure and ground state.", "Another structure of this formula, one built by analogy in space group Pnma, lies 71 meV per atom below the crystal.", "At its size, the gap in r²SCAN+rVV10 is typically 20 to 40% too narrow, by our tests, and can be under half the real one."]}, "run_times": {"this_property": ["r²SCAN single point, 2 runs (14 atoms): 6 s (5×5×5 k-mesh) and 7 s (3×3×3 k-mesh) on 4 vCPUs.", "r²SCAN single point with band energies, 3 runs (14 atoms, 4×4×4 k-mesh): from 19 s (bands at 16 k-points) to 25 s (bands at 33 k-points) on 4 vCPUs (Intel Xeon), summing to 64 s.", "r²SCAN+SOC single point with band energies (14 atoms, 4×4×4 k-mesh, with a search for the band edges over many further k-points): 7 s on 16 vCPUs (AMD EPYC).", "Together these used 7.0 vCPU-minutes."]}}